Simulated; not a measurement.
{"formula": "PtIn6Ge2O9", "space_group": "Fm-3m", "property": "point defect", "of": {"defect": "Cr on Pt's site"}, "method": {"name": "HSE06 supercell at one k-point, with the atoms held where r²SCAN left them after a search in PBEsol, and corrected for its size", "program": "VASP 6.6.1, with our DFT code for the band gap and the permittivities, and pydefect 0.10.1 for the correction", "known_error": "Twelve levels of V to Ni in five semiconductors, none an oxide or halide, lay 0.2 eV too near the valence band on average and up to 0.75."}, "notes": ["Only the nearest neighbours are listed, so longer bonds may be left out.", "The remaining notes are on the crystal's structure and ground state.", "The gap of an oxide of Zn, Cd, In or tetravalent Sn in r²SCAN is often half the real one."], "caution": "Some of these results are doubtful; see the notes after them.", "values": {"host_band_gap_eV": 2.55, "stable_charges": [1, 0, -1], "transition_levels": [{"charges": "+1/0", "above_valence_band_eV": 0.82, "below_conduction_band_eV": 1.73}, {"charges": "0/-1", "above_valence_band_eV": 1.01, "below_conduction_band_eV": 1.54}]}, "structure": {"cell": {"a": 10.1}, "sites": [["Pt", "4a", 0, 0, 0], ["In", "24e", 0.2615, 0, 0], ["Ge", "8c", 0.25, 0.25, 0.25], ["O", "4b", 0.5, 0.5, 0.5], ["O", "32f", 0.3504, 0.3504, 0.3504]], "relaxed_in": "r²SCAN", "starting_structure": "a measured one from the Crystallography Open Database"}, "ground_state": {"method": "r²SCAN", "program": "our DFT code", "energy_above_hull_meV_per_atom": 0, "magnetic_order": "none"}, "notes_on_the_results": {"notes": ["Charges from +2 to −4 were calculated, in a supercell of 72 atoms whose images lie 10.1 Å apart. There, at one mean-value k-point, away from Γ, VASP relaxed 40 defect structures with PBEsol, and then, with r²SCAN, the best at each charge that the defect held. A relaxation stops, often at its first step in the second functional, once it is predicted to gain under 4 meV more in the first or 8 meV in the second, and that gain is counted. One that runs out of steps may have up to 50 meV left. The size correction (after Kumagai and Oba) uses a static permittivity of 18.4.", "VASP then ran HSE06 on four of the defect's structures and on the perfect cell, with the atoms held. Those are the states that were stable in r²SCAN or might become so, with any other spin that lay lowest in PBEsol but that neither of the two could hold, and the hybrid hasn't tested any other charge. The valence-band top is the perfect cell's highest level, moved by r²SCAN's step from its k-point to the true top, and the gap of 2.5 eV is HSE06's by our DFT code. These values leave out spin–orbit coupling, which narrows the ground state's gap by 0.09 eV.", "As the Fermi level rises through the gap, the defect's charge goes from +1 to 0, then −1. (+1/0) lies 0.82 eV above the valence-band top and 1.73 eV below the conduction-band bottom. (0/−1) lies 1.01 eV above the valence-band top and 1.54 eV below the conduction-band bottom.", "Counting from the valence-band top, the study from r²SCAN's energies, in the same gap, has (+1/0) at 0.70 eV; (0/−1) at 0.90 eV.", "At a charge of +1, with five unpaired electrons and 90% of the atoms' spin on one Cr, it has 6 In at 2.74 Å, where Pt had 6 In at 2.64 Å. At a charge of 0, with four unpaired electrons and 89% of the atoms' spin on one Cr, it has 6 In at 2.68 to 2.73 Å, where Pt had 6 In at 2.64 Å. At a charge of −1, with three unpaired electrons and 82% of the atoms' spin on one Cr, it has 6 In at 2.65 to 2.68 Å, where Pt had 6 In at 2.64 Å.", "In HSE06 some of the charge is in a band at a charge of +2, so that state is left out.", "At a charge of 0 at least one starting structure didn't settle, or rearranged the whole cell, and is left out. Where Cr has a partly filled d or f shell, its levels are less sure, since its structures and spins come from semilocal functionals, and a hybrid too can misplace such a shell.", "These further numbers aren't settled. A state at a charge of +2 isn't counted, since some of the charge is in a band. If it is counted, then by HSE06's own states, at +2, +1, 0 and −1, (+2/+1) lies 0.08 eV above the valence-band top. The energy of so spread a hole depends on the cell. At its one k-point, the perfect crystal's highest filled level lies 0.05 eV below the valence-band top, and the hole gains up to 0.13 eV by exchange with itself.", "The charge 0 is stable by only 0.10 eV, which is within this method's error, so it may not be stable at all. In such a compound of Pt, HSE06's gap may be too wide as well as too narrow, and the levels' depths err with it."]}, "run_times": {"this_property": ["Our DFT code, r²SCAN single point (18 atoms, 4×4×4 k-mesh): 7 s on 4 vCPUs (AMD EPYC 9R45).", "Our DFT code, HSE06 single point with band energies (18 atoms, 4×4×4 k-mesh, bands at 1 k-point): 59 s on 16 vCPUs (AMD EPYC).", "Our DFT code, r²SCAN single point with band energies (18 atoms, 4×4×4 k-mesh, bands at 4 k-points): 13 s on 4 vCPUs (Intel Xeon Platinum 8259CL).", "Our DFT code, r²SCAN DFPT Γ-point phonons, permittivity and Born charges with their ground state (18 atoms, 4×4×4 k-mesh, further k-points of its own for the field's response): 40 s on 16 vCPUs (AMD EPYC).", "pydefect, finite-size charge corrections, 41 runs: 2 to 3 s each on 4 vCPUs, summing to 85 s.", "Its runs, timed or not, include those on the perfect crystal, and the semilocal search for the defect's structures."]}}